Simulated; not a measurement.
{"formula": "Dy2Au2In", "space_group": "P4/mbm", "property": "surface energy and work function", "of": {"face": "(1 1 0)", "termination": "half a plane of In, with Dy at 0.90 Å beneath it as cut"}, "method": {"name": "r²SCAN on a slab", "program": "our DFT code", "known_error": "In our r²SCAN tests, work functions were 0.2 eV too low on average and up to 0.7 (37 faces of 16 crystals), and five elements' mean surface energies within 21% of measurement; compounds' are untested."}, "notes": ["The surface stress is rough: in our test on one face of a metal, it went from 0.8 to 1.9 N/m with the mesh and the thickness.", "The cut leaves half of one plane on each side, and a face that ends in a whole plane can have very different values.", "The cut breaks 19.3 Dy–In (3.47 Å), 9.7 Au–In (3.11 Å) and 9.7 Dy–Au (2.92 Å) bonds per nm², for the two new faces together.", "The slab is bare and stoichiometric. A learned potential (PET-OMat) chose its cut and starting positions, from which r²SCAN relaxed it. A reconstruction may have been missed, and no other thickness was tried.", "The values leave out spin–orbit coupling.", "The remaining notes are on the crystal's structure and ground state.", "Dy is calculated as trivalent, with its 4f electrons held in the core, so their moment and levels are left out. Its PAW file is pslibrary's, regenerated with an added f projector that was set by agreement with VASP.", "The ground state's values with spin–orbit coupling are our DFT code's without it, plus the changes that VASP finds in r²SCAN, since our DFT code can't add it with our PAW files that hold 4f electrons in the core."], "values": {"surface_energy_J_per_m2": 1.26, "work_function_eV": 3.89, "tensile_surface_stress_averaged_over_directions_N_per_m": 0.6, "outer_atoms_move_out_from_slab_middle_A": {"In": -0.16}}, "structure": {"cell": {"a": 7.908, "c": 3.7}, "sites": [["Dy", "4g", 0.1694, 0.6694, 0], ["Au", "4h", 0.3714, 0.8714, 0.5], ["In", "2b", 0, 0, 0.5]], "relaxed_in": "r²SCAN", "starting_structure": "a measured one from the Crystallography Open Database", "slab": {"atoms": 30, "thickness_A": 16.8, "surface_cell": {"a": 3.7, "b": 11.18, "gamma": 90.0}}}, "ground_state": {"method": "r²SCAN", "program": "our DFT code", "energy_above_hull_meV_per_atom": 0, "magnetic_order_without_4f_moments": "none"}, "notes_on_the_results": {"notes": ["Another cut of this face gives 1.29 J/m², as the mean of its two sides."]}, "run_times": {"this_property": ["The learned potential PET-OMat, first guess at the structure, which DFT may not use (10 atoms): 13 s on 4 vCPUs (Intel Xeon).", "The learned potential PET-OMat, screening and relaxations of candidate slabs, 3 runs (at most 112 atoms): from 43 s (1 face) to 3.2 min (10 faces) on 16 vCPUs (AMD EPYC), summing to 4.8 min.", "Our DFT code, r²SCAN relaxation in a fixed cell, 6 runs (cell with vacuum): from 49 s (20 atoms, 50 k-points, 5 steps) to 2.3 min (40 atoms, 30 k-points, 5 steps) on 16 vCPUs (AMD EPYC), summing to 8.2 min.", "Our DFT code, r²SCAN single point, 10 runs: from 17 s (10 atoms, 945 k-points) to 1.9 min (30 atoms, 75 k-points, cell with vacuum) on 16 vCPUs (AMD EPYC), summing to 9.0 min.", "Together these used 5.9 vCPU-hours.", "These runs were for 6 cuts of its faces together."]}}